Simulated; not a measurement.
{"film": "amorphous In–Zn oxide (In:Zn = 1:2)", "defect": "none", "method": "Plane-wave PAW DFT in VASP 6.6.1, with the potentials In_d, Ga_d_GW, Zn, O and H, at 450 eV, in a periodic amorphous cell of about 72 metal atoms, made self-consistent at the one k-point (¼, ¼, ¼). Each run begins with a rough one in PBEsol, which in a charged cell gives a BRMIX warning, as it starts from neutral atoms. Every run is a single point at a structure that r²SCAN relaxed in our DFT code, in a cell that a learned potential had quenched. r²SCAN and LAK are meta-GGAs, and HSE06 is a screened hybrid. A quadrupole coupling, as NMR sees it, is C_Q = eQV_zz/h, where V_zz is the largest principal value in size of the electric field gradient at the nucleus, with the atoms at rest and no spin. η is that tensor's asymmetry, from 0 to 1, and near 1 the sign of C_Q means little. Q is 2.85783 for ²H, −25.58 for ¹⁷O, 772 for ¹¹⁵In, 107 for ⁷¹Ga and 122 for ⁶⁷Zn, in mb (Pyykkö, Mol. Phys. 116, 1328, 2018), the last good to 8%. The cores are frozen, so their polarisation is left out. Semicore r²SCAN frees the s and p shells under the metals' d shells, with their _sv_GW potentials at 520 eV. In, Ga and Zn count as bonded to O within 2.65, 2.35 and 2.5 Å, and to H within 2.45, 2.2 and 2.25, and H to O within 1.3.", "film's_making": "The film is modelled by 7 cubic, periodic and stoichiometric cells of 156 atoms, with no surface and no hydrogen of their own. A learned potential cooled each from a melt, at 10 K/ps from 1,900 to 700 K, at no pressure. 1 more of this film's cells was dropped for beginning to crystallise. r²SCAN relaxed the cells to zero pressure, though a cube keeps a shear stress of about 1 GPa, and aged them: it put a vacancy (neutral, and +2) or a proton at each O, or a hydride beside each metal atom, relaxed, undid that and relaxed again, and kept any form that was over 0.04 eV lower with no O–O or metal–metal bond. A wider search can still find lower ones. A sputtered or ALD film isn't made so, and its structure may differ.", "known_errors": "Against PySCF's r²SCAN with all electrons in 11 small molecules, the gradients at In, Ga and Zn were on average 10 to 12% too small with the usual potentials, and 2 to 4% with semicore ones, which free the next s and p shells. With either they were about 4% too small at O, and 3% too large at H. In four cells of amorphous InGaZnO₄, semicore potentials raised In's by 10%, Ga's by 9% and Zn's by 4%. No value here is corrected for that. In five defects' cells with the usual potentials, a cutoff of 600 eV or four k-points moved an element's in r²SCAN by under 1% on average. No larger cell was tried, and no second code has repeated a film.", "lab_check": "Against seven measured couplings of Zn, Ga and O in crystalline oxides and hydroxides, r²SCAN's median miss was 20%, which misses our bar of 15%, LAK's 20% and HSE06's 18%. r²SCAN's were 20 to 26% too small at three Ga, 43% at the one Zn, and up to 17% too large at three O. With semicore potentials, which we tried afterwards, its median miss was 18%. We found none at In or H, or in a film.", "series": "Quadrupole couplings: perfect cells of amorphous In–Zn oxide (In:Zn = 1:2)", "cell": {"name": "cell 1", "atoms": "In24 Zn48 O84", "side_Å": 12.46, "film's_density_g/cm³": 6.17}, "¹¹⁵In": {"columns": "the atom (and its neighbours), its shortest and longest bonds in Å, C_Q in MHz in r²SCAN, LAK, HSE06 and semicore r²SCAN, and η in r²SCAN", "rows": ["0 (5 O) 2.04 2.26 -237 -234 -251 -263 0.70", "1 (6 O) 2.18 2.38 90 89 94 98 0.78", "2 (5 O) 2.10 2.30 -250 -248 -264 -280 0.28", "3 (6 O) 2.13 2.40 -147 -146 -153 -163 0.95", "4 (6 O) 2.13 2.34 -78 -77 -83 -84 0.20", "5 (5 O) 2.09 2.24 218 217 230 234 0.61", "6 (6 O) 2.11 2.36 269 266 283 288 0.55", "7 (5 O) 2.05 2.17 107 106 114 133 0.88", "8 (6 O) 2.10 2.26 -151 -149 -160 -179 0.69", "9 (5 O) 2.11 2.25 257 255 269 287 0.66", "10 (5 O) 2.09 2.22 259 256 272 289 0.94", "11 (6 O) 2.11 2.19 47 47 50 -60 0.96", "12 (5 O) 2.05 2.21 -194 -193 -206 -211 0.37", "13 (6 O) 2.06 2.60 -302 -300 -320 -328 0.05", "14 (5 O) 2.09 2.18 200 199 211 225 0.02", "15 (6 O) 2.09 2.52 313 310 329 331 0.44", "16 (5 O) 2.05 2.23 116 115 125 130 0.14", "17 (6 O) 2.11 2.25 -171 -170 -181 -182 0.26", "18 (5 O) 2.09 2.31 -151 -149 -160 -181 0.87", "19 (5 O) 2.03 2.32 -310 -307 -329 -330 0.91", "20 (5 O) 2.06 2.33 -221 -220 -232 -241 0.37", "21 (6 O) 2.09 2.36 268 265 281 284 0.73", "22 (6 O) 2.07 2.60 348 345 364 396 0.42", "23 (5 O) 2.11 2.19 211 208 221 242 0.49"], "mean_size_of_C_Q_MHz": {"all": {"r²SCAN": 205, "LAK": 203, "HSE06": 216, "semicore r²SCAN": 227}, "the 13 with 5 O": {"r²SCAN": 210, "LAK": 208, "HSE06": 222, "semicore r²SCAN": 234}, "the 11 with 6 O": {"r²SCAN": 198, "LAK": 197, "HSE06": 209, "semicore r²SCAN": 217}}}, "⁶⁷Zn": {"columns": "the atom (and its neighbours), its shortest and longest bonds in Å, C_Q in MHz in r²SCAN, LAK, HSE06 and semicore r²SCAN, and η in r²SCAN", "rows": ["24 (5 O) 2.01 2.33 -15.5 -16.0 -15.9 -16.5 0.59", "25 (5 O) 1.94 2.11 10.8 11.1 11.0 11.8 0.48", "26 (4 O) 1.94 2.13 23.1 23.5 23.5 23.3 0.47", "27 (4 O) 1.95 2.00 10.6 10.9 10.9 11.2 0.91", "28 (3 O) 1.84 1.92 58.0 59.1 58.7 59.3 0.20", "29 (4 O) 1.93 2.04 32.0 32.7 32.4 33.3 0.40", "30 (4 O) 1.94 2.07 20.1 20.6 20.5 21.4 0.25", "31 (4 O) 1.96 1.99 18.1 18.5 18.6 18.4 0.79", "32 (4 O) 1.91 2.02 30.5 31.0 30.7 31.7 0.53", "33 (4 O) 1.94 2.04 28.9 29.5 29.1 30.6 0.54", "34 (4 O) 1.94 2.05 19.8 20.2 20.2 20.5 0.34", "35 (4 O) 1.97 2.07 -17.0 -17.5 -17.5 -17.7 0.35", "36 (5 O) 1.96 2.21 12.6 12.9 12.8 12.1 0.73", "37 (4 O) 1.92 2.05 19.6 20.0 20.0 20.1 0.45", "38 (4 O) 1.90 2.05 -27.8 -28.2 -29.2 -27.7 0.76", "39 (4 O) 1.95 1.99 6.7 6.9 6.8 6.8 0.80", "40 (4 O) 1.92 2.02 29.5 30.0 29.7 30.6 0.18", "41 (4 O) 1.91 2.28 51.8 52.7 52.3 53.6 0.48", "42 (4 O) 1.95 2.05 19.3 19.6 19.6 19.4 0.86", "43 (4 O) 1.91 1.98 13.3 13.7 13.6 13.9 0.30", "44 (5 O) 1.99 2.20 8.0 8.2 8.3 7.4 0.82", "45 (4 O) 1.95 2.00 -13.4 -13.5 -13.9 -14.3 0.42", "46 (4 O) 1.91 2.07 20.0 20.4 -20.6 -20.0 0.99", "47 (4 O) 1.97 2.05 16.8 17.2 17.1 17.3 0.19", "48 (5 O) 2.00 2.33 22.1 22.7 22.2 22.8 0.54", "49 (4 O) 1.95 2.02 15.5 15.7 15.8 16.2 0.82", "50 (4 O) 1.93 2.09 22.3 22.7 22.6 23.8 0.88", "51 (4 O) 1.90 1.99 -18.1 -18.4 -19.0 -19.2 0.33", "52 (4 O) 1.96 1.99 13.1 13.4 -13.5 13.8 0.98", "53 (4 O) 1.95 2.09 11.7 11.8 12.0 12.3 0.84", "54 (4 O) 1.96 2.09 16.7 17.1 16.9 17.9 0.39", "55 (4 O) 1.95 2.13 22.7 23.2 23.1 23.9 0.77", "56 (4 O) 1.96 2.00 22.8 23.2 23.1 23.3 0.53", "57 (4 O) 1.96 2.00 7.5 7.6 7.7 7.8 0.66", "58 (5 O) 2.02 2.18 15.6 16.0 15.6 16.9 0.24", "59 (4 O) 1.98 2.06 18.4 18.9 18.7 20.1 0.82", "60 (4 O) 1.99 2.04 -17.0 -17.4 -17.8 -18.5 0.27", "61 (4 O) 1.96 2.00 16.1 16.5 16.4 17.4 0.70", "62 (4 O) 1.89 2.04 -18.1 -18.4 -18.9 -18.8 0.87", "63 (4 O) 1.92 2.11 17.4 17.8 17.7 17.3 0.84", "64 (4 O) 1.90 2.06 19.7 20.2 -20.8 -20.6 1.00", "65 (5 O) 1.96 2.32 -19.7 -20.1 -20.4 -20.3 0.30", "66 (4 O) 1.91 2.02 17.1 17.4 -17.7 -17.4 0.98", "67 (4 O) 1.91 2.16 -17.1 -17.5 -17.5 -18.1 0.74", "68 (5 O) 1.94 2.22 -29.0 -29.5 -29.8 -28.7 0.86", "69 (4 O) 1.95 2.11 21.8 22.3 22.3 22.9 0.77", "70 (4 O) 1.92 2.11 -20.7 -20.9 -21.4 22.5 0.98", "71 (4 O) 1.93 1.95 17.4 17.7 17.9 17.9 0.94"], "mean_size_of_C_Q_MHz": {"all": {"r²SCAN": 20.0, "LAK": 20.4, "HSE06": 20.5, "semicore r²SCAN": 20.8}, "the 39 with 4 O": {"r²SCAN": 19.7, "LAK": 20.1, "HSE06": 20.2, "semicore r²SCAN": 20.6}, "the 8 with 5 O": {"r²SCAN": 16.6, "LAK": 17.1, "HSE06": 17.0, "semicore r²SCAN": 17.1}}}, "¹⁷O": {"columns": "the atom (and its neighbours), its shortest and longest bonds in Å, C_Q in MHz in r²SCAN, LAK, HSE06 and semicore r²SCAN, and η in r²SCAN", "rows": ["72 (InZn3) 1.91 2.09 1.85 1.84 1.82 1.84 0.52", "73 (Zn4) 1.91 2.20 2.57 2.43 2.69 2.56 0.10", "74 (InZn3) 1.96 2.21 4.52 4.19 4.74 4.51 0.35", "75 (In2Zn2) 1.93 2.32 1.73 1.64 1.80 1.73 0.37", "76 (InZn3) 1.96 2.15 -1.33 -1.16 -1.49 -1.33 0.20", "77 (In3Zn) 2.04 2.21 2.29 2.17 2.41 2.28 0.06", "78 (InZn2) 1.91 2.07 3.74 3.52 3.90 3.74 0.44", "79 (InZn3) 1.93 2.22 2.00 1.83 2.13 1.99 0.60", "80 (In2Zn) 1.97 2.16 2.62 2.33 2.87 2.63 0.77", "81 (In2Zn2) 1.99 2.23 -1.95 -1.79 -2.13 -1.94 0.50", "82 (In2Zn3) 2.07 2.60 -2.65 -2.54 -2.78 -2.63 0.80", "83 (InZn2) 1.90 2.10 3.56 3.34 3.72 3.56 0.51", "84 (In3Zn) 2.11 2.18 2.15 1.94 2.34 2.15 0.93", "85 (InZn3) 1.94 2.31 1.92 1.89 1.96 1.91 0.90", "86 (In2Zn2) 1.99 2.24 -2.84 -2.76 -2.94 -2.81 0.82", "87 (InZn3) 1.94 2.26 3.08 2.79 3.26 3.08 0.70", "88 (InZn3) 1.94 2.12 1.72 1.64 1.79 1.72 0.20", "89 (InZn3) 2.01 2.17 3.67 3.53 3.77 3.64 0.54", "90 (In2Zn2) 1.95 2.31 2.37 2.26 -2.44 2.34 0.96", "91 (In3Zn) 1.98 2.15 1.66 1.51 1.79 1.67 0.16", "92 (In2Zn2) 1.97 2.20 2.02 1.98 2.07 2.01 0.61", "93 (In2Zn2) 1.92 2.16 1.93 1.89 1.97 1.93 0.59", "94 (In3Zn) 1.95 2.26 2.43 2.33 2.47 2.41 0.58", "95 (In2Zn2) 1.94 2.24 1.32 1.18 1.44 1.31 0.60", "96 (InZn2) 1.94 2.03 3.71 3.41 3.91 3.71 0.59", "97 (Zn4) 1.88 2.28 2.58 2.49 2.64 2.57 0.66", "98 (In4) 2.11 2.32 -2.03 -1.91 -2.14 -2.00 0.52", "99 (InZn3) 1.95 2.13 2.09 1.95 2.17 2.08 0.38", "100 (InZn3) 1.95 2.32 -1.92 -1.86 -1.92 -1.90 0.63", "101 (InZn3) 1.99 2.33 -2.50 -2.42 -2.59 -2.49 0.54", "102 (In2Zn) 1.95 2.13 3.92 3.64 4.11 3.90 0.48", "103 (In2Zn2) 2.01 2.13 -3.50 -3.37 -3.65 -3.48 0.62", "104 (InZn3) 1.95 2.25 -3.36 -3.25 -3.47 -3.33 0.22", "105 (In2Zn) 1.89 2.11 4.82 4.44 5.10 4.82 0.12", "106 (InZn3) 1.99 2.20 2.40 2.21 2.51 2.39 0.51", "107 (InZn3) 1.92 2.09 1.30 1.29 1.36 1.30 0.83", "108 (In3Zn) 2.04 2.25 -2.61 -2.43 -2.78 -2.60 0.34", "109 (In3Zn) 1.97 2.40 2.83 2.67 2.96 2.82 0.49", "110 (InZn3) 1.91 2.18 1.40 1.36 -1.50 1.41 0.96", "111 (In2Zn2) 1.98 2.36 2.15 1.97 2.33 2.16 0.38", "112 (InZn3) 1.97 2.12 -1.80 -1.61 -2.00 -1.80 0.27", "113 (Zn4) 1.90 2.00 -1.78 -1.66 -1.82 -1.77 0.53", "114 (InZn3) 1.94 2.12 -2.11 -2.00 -2.25 -2.09 0.51", "115 (InZn3) 1.96 2.18 1.73 1.63 1.81 1.73 0.56", "116 (Zn4) 1.96 2.05 1.94 1.79 2.02 1.93 0.58", "117 (InZn3) 1.99 2.11 2.79 2.66 2.90 2.78 0.82", "118 (In3Zn) 2.06 2.22 2.49 2.32 2.66 2.48 0.46", "119 (InZn3) 1.96 2.11 -1.76 -1.68 -1.90 -1.76 0.66", "120 (In3Zn) 2.13 2.21 2.38 2.10 2.63 2.39 0.09", "121 (In2Zn2) 1.95 2.36 1.28 1.19 -1.35 1.26 0.93", "122 (In2Zn2) 2.00 2.33 2.38 2.23 2.52 2.37 0.73", "123 (InZn3) 1.97 2.20 -1.89 -1.84 -1.97 -1.90 0.53", "124 (InZn3) 1.91 2.18 4.08 3.92 4.19 4.06 0.10", "125 (In2Zn) 1.99 2.18 3.81 3.55 4.02 3.80 0.08", "126 (In2Zn2) 2.02 2.14 -1.82 -1.61 -2.04 -1.82 0.78", "127 (In2Zn2) 2.07 2.17 1.78 1.73 1.87 1.78 0.26", "128 (In2Zn2) 1.96 2.23 -1.79 -1.76 -1.81 -1.76 0.39", "129 (InZn3) 1.95 2.22 2.10 2.03 2.20 2.09 0.26", "130 (InZn3) 1.92 2.18 -2.67 -2.57 -2.77 -2.66 0.18", "131 (In2Zn3) 2.11 2.25 2.46 2.33 2.61 2.46 0.51", "132 (InZn2) 1.84 2.05 4.78 4.44 4.99 4.78 0.44", "133 (InZn3) 1.94 2.12 -1.67 1.68 -1.75 -1.65 0.99", "134 (Zn4) 1.95 2.11 3.11 2.95 3.25 3.10 0.43", "135 (InZn3) 2.03 2.38 4.67 4.45 4.82 4.65 0.23", "136 (InZn3) 1.90 2.15 -2.68 -2.57 -2.77 -2.67 0.61", "137 (Zn4) 1.92 2.03 -1.09 -1.08 -1.11 -1.08 0.14", "138 (Zn4) 1.97 2.02 2.63 2.48 2.73 2.61 0.45", "139 (In3Zn) 2.03 2.34 2.39 2.28 2.49 2.38 0.84", "140 (In2Zn2) 2.02 2.19 1.95 1.77 2.12 1.96 0.60", "141 (In2Zn) 2.04 2.09 4.59 4.20 4.85 4.60 0.76", "142 (In3Zn2) 2.05 2.33 -2.46 -2.35 -2.54 -2.44 0.63", "143 (In2Zn2) 1.99 2.23 2.58 2.45 2.70 2.57 0.56", "144 (InZn3) 1.91 2.12 2.83 2.73 2.90 2.82 0.09", "145 (In2Zn2) 1.96 2.24 3.31 3.09 3.47 3.30 0.12", "146 (In3Zn) 1.99 2.17 2.17 2.07 2.26 2.15 0.79", "147 (In2Zn2) 1.95 2.60 -1.67 -1.56 -1.83 -1.66 0.85", "148 (InZn3) 1.97 2.07 2.50 2.42 -2.60 2.48 0.95", "149 (In2Zn2) 1.98 2.52 2.93 2.69 3.11 2.94 0.25", "150 (InZn3) 1.93 2.16 -2.31 -2.15 -2.51 -2.31 0.66", "151 (In2Zn2) 1.97 2.20 1.26 1.12 1.41 1.27 0.69", "152 (InZn3) 1.99 2.20 2.53 -2.47 2.63 2.53 0.96", "153 (In2Zn2) 1.91 2.36 2.26 2.15 2.37 2.27 0.33", "154 (In2Zn2) 2.02 2.16 1.74 1.59 1.89 1.74 0.61", "155 (InZn3) 1.93 2.14 -4.28 -4.05 -4.52 -4.25 0.64"], "mean_size_of_C_Q_MHz": {"all": {"r²SCAN": 2.5, "LAK": 2.36, "HSE06": 2.63, "semicore r²SCAN": 2.49}, "the 9 with 3 metals": {"r²SCAN": 3.95, "LAK": 3.65, "HSE06": 4.16, "semicore r²SCAN": 3.95}, "the 72 with 4 metals": {"r²SCAN": 2.32, "LAK": 2.2, "HSE06": 2.44, "semicore r²SCAN": 2.31}, "the 3 with 5 metals": {"r²SCAN": 2.52, "LAK": 2.41, "HSE06": 2.64, "semicore r²SCAN": 2.51}}}, "run_times": ["r²SCAN ground state, with core levels and field gradients, in VASP (156 atoms): 585 s on 16 vCPUs (AMD EPYC).", "LAK ground state, with core levels and field gradients, in VASP (156 atoms): 831 s on 16 vCPUs (AMD EPYC).", "HSE06 ground state, with core levels and field gradients, in VASP (156 atoms): 1,987 s on 16 vCPUs (Intel Xeon).", "semicore r²SCAN ground state, with core levels and field gradients, in VASP (156 atoms): 1,977 s on 16 vCPUs (Intel Xeon)."]}